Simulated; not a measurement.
{"formula": "UNpN4", "space_group": "R-3m", "property": "band gap", "method": {"name": "HSE06, without phonons or spin–orbit coupling", "program": "dft"}, "notes": ["HSE06 exaggerates a metal's splitting of the spins, and can make a half-metal of one that really has no such gap, or no moments.", "The calculation keeps the crystal's symmetry, so it could miss a gap that needs orbitals or charges to order, or atoms to pair.", "The remaining notes are on the crystal's structure and ground state.", "A partly filled 5f shell has several states in r²SCAN, and a calculation can end in one that is up to 0.1 eV per atom above the lowest, with another gap and another ranking of the magnetic orders. In our tests, r²SCAN's volumes for metals with moments on uranium, plutonium or americium ran from 6% too small to 15% too large. In our tests against measurement, r²SCAN bound U₂N₃ too strongly, by 0.12 to 0.15 eV per atom, though it had UN's formation energy right.", "The ground state's moments on neptunium are the spins alone, without the orbital moments that spin–orbit coupling brings. The real moments on neptunium, and their order, may be quite different, and in many such metals they vanish.", "DFT can miss strong correlation in the 5f bands of uranium and neptunium, so the real states at the Fermi level may be quite different.", "r²SCAN can give a metal moments that are too large, or that the real one lacks, and can choose the wrong order."], "caution": "Some of these results are doubtful; see the notes after them.", "values": {"band_gap_eV": 0.0, "gap_of_one_spin_eV": 1.85}, "structure": {"cell": {"a": 3.714, "c": 18.141}, "sites": [["U", "3a", 0, 0, 0], ["Np", "3b", 0, 0, 0.5], ["N", "6c", 0, 0, 0.1258], ["N", "6c", 0, 0, 0.3751]], "relaxed_in": "r²SCAN", "starting_structure": "a calculated one from the Alexandria database"}, "ground_state": {"method": "r²SCAN", "program": "dft", "energy_above_hull_meV_per_atom": 94, "band_gap_eV": 0.0, "band_gap_with_spin_orbit_eV": 0.0, "magnetic_order": "ferromagnetic", "kind_of_order_is_decided_in_this_method": false}, "notes_on_the_results": {"notes": ["It is a half-metal in HSE06: the minority spin has a gap of 1.85 eV, with the Fermi level about 0.7 eV above the gap's lower edge.", "HSE06's state is the lower of two that were found with the d or f orbitals filled differently, by 2 meV per atom.", "In r²SCAN it is a half-metal too.", "The remaining notes are on the crystal's structure and ground state.", "The magnetic order is undecided, since the lowest states are too close to rank with confidence.", "Spin–orbit coupling takes the ground state's density of states at the Fermi level from 0.42 to 0.58 per eV per atom. So large a change may come from a sharp peak, and is then unreliable."], "on_the_method": {"known_error": "In our tests HSE06 and r²SCAN disagreed on which magnets are half-metals, as on Co₂MnSi and Co₂FeSi, and we have no test of one spin's gap against measurement."}}, "run_times": {"this_property": ["HSE06 single point with band energies, 4 runs (6 atoms, 256 k-points, bands at 6 k-points, spin-polarised): 2.9 to 4.9 min each on 16 vCPUs, summing to 15 min.", "PBEsol+U single point, 3 runs (6 atoms, 32 k-points, spin-polarised): 5 to 7 s each on 4 vCPUs (Intel Xeon), summing to 18 s.", "PBEsol+U search for the lowest filling of the orbitals (6 atoms, 32 k-points, spin-polarised, light settings): 22 s on 4 vCPUs (Intel Xeon).", "Together these used 3.9 vCPU-hours."]}}